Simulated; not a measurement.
{"formula": "Ba2CaTeO6", "space_group": "Fm-3m", "property": "band gap under pressure", "method": {"name": "r²SCAN, from cells of slightly less and more volume with the shape and atoms relaxed, at 0 K", "program": "dft", "known_error": "In our tests of r²SCAN on nine mostly stiff crystals without moments, the gap's dE/d ln V was on average 1.0 eV from the measured one and its dE/dP 7 meV per GPa, though a soft crystal's error per GPa can be many times that."}, "notes": ["The slopes leave out spin–orbit coupling, which can change them.", "The remaining notes are on the crystal's structure and ground state.", "The gap in r²SCAN is typically 20 to 30% too narrow, by our tests."], "structure": {"cell": {"a": 8.41}, "sites": [["Ba", "8c", 0.25, 0.25, 0.25], ["Ca", "4a", 0, 0, 0], ["Te", "4b", 0.5, 0.5, 0.5], ["O", "24e", 0.2705, 0, 0]], "relaxed_in": "r²SCAN", "starting_structure": "a calculated one from the Open Quantum Materials Database"}, "values": {"gap_slope_with_pressure_meV_per_GPa": 75.4, "gap_slope_with_log_volume_eV": -8.88, "least_direct_gap_slope_with_log_volume_eV": -8.88, "hydrostatic_bulk_modulus_GPa": 118}, "ground_state": {"method": "r²SCAN", "program": "dft", "energy_above_hull_meV_per_atom": 0, "band_gap_eV": 4.17, "band_gap_with_spin_orbit_eV": 4.18, "magnetic_order": "none"}, "notes_on_the_results": {"notes": ["With 2% less and more volume (steps of 0.02 in ln V), and the shape and atoms relaxed, the pressure changes by +2.47 and −2.24 GPa, which is a bulk modulus of 118 GPa.", "The r²SCAN gap changes by +181 meV when squeezed and by −175 meV when stretched, so dE/d ln V is −8.88 eV and dE/dP is 75.4 meV per GPa.", "The gap stays direct, so the least direct gap has nearly the same slope.", "The remaining notes are on the crystal's structure and ground state.", "The crystal's relaxation began in space group C2/m with 10 atoms in the primitive cell, and ended within 0.03 Å of the higher symmetry of space group Fm-3m."]}, "run_times": {"this_property": ["r²SCAN relaxation in a fixed cell, 7 runs (10 atoms, 294 k-points): from 9 s (1 step) to 20 s (4 steps) on 16 vCPUs (AMD EPYC), summing to 99 s.", "r²SCAN single point with band energies, 3 runs (10 atoms, 4×4×4 k-mesh, bands at 73 k-points): 11 to 15 s each on 4 vCPUs (AMD EPYC), summing to 38 s.", "Together these used 29 vCPU-minutes."]}}